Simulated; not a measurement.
{"formula": "Li4TaNb3O12", "space_group": "R3", "property": "Seebeck coefficient against doping and temperature", "of": {"carriers": "electrons"}, "method": {"name": "Boltzmann equation at a constant relaxation time, on r²SCAN's bands with spin–orbit coupling", "program": "The DFT code and BoltzTraP2 26.3.1", "known_error": "In our only tests with gaps over 1 eV in r²SCAN, on three oxides and TiCoSb, whose gaps reach 2.2 eV, it fell short of all 14 measured coefficients, typically by a third. Our checks add no k-points between the lines that a note describes, so a value can occasionally be off by several times what they show, above all where many bands cross near an edge, as in a supercell."}, "notes": ["Each mass is that of one parabolic band with as many electrons and the same conductivity or Seebeck coefficient.", "The values without an axis are for grains of all orientations side by side.", "While one sign of carrier conducts, the coefficient depends on how the relaxation time changes with energy, and not on its length. The second set of values has scattering in proportion to the density of states, which in doped crystals missed measurements by more, nearly always falling short, and sometimes had the wrong sign.", "Doping only moves the Fermi level in the static crystal's bands, which is crude at 10²¹ per cm³. Phonon drag and polarons are left out, and whether the crystal can be so doped or so heated isn't calculated.", "The remaining notes are on the crystal's structure and ground state.", "In a wide-gap oxide of Ti, V, Nb, Ta, Mo or W, the gap in r²SCAN is typically 0 to 15% below the measured edge of absorption, by our tests."], "caution": "Some of these results are doubtful; see the notes after them.", "structure": {"cell": {"a": 5.137, "c": 27.725}, "sites": [["Li", "3a", 0, 0, 0], ["Li", "3a", 0, 0, 0.248], ["Li", "3a", 0, 0, 0.4984], ["Li", "3a", 0, 0, 0.7486], ["Ta", "3a", 0, 0, 0.3573], ["Nb", "3a", 0, 0, 0.1076], ["Nb", "3a", 0, 0, 0.6077], ["Nb", "3a", 0, 0, 0.8577], ["O", "9b", 0.0099, 0.3783, 0.4732], ["O", "9b", 0.0105, 0.6318, 0.723], ["O", "9b", 0.0101, 0.6316, 0.2232], ["O", "9b", 0.0108, 0.3799, 0.9732]], "relaxed_in": "r²SCAN", "starting_structure": "an ordered model of a disordered alloy, made by putting other elements into a structure from the Materials Project or the Crystallography Open Database and relaxing it with the learned potential PET-OMat"}, "values": {"net_doping_per_cm3": [1e+18, 1e+19, 1e+20, 1e+21], "seebeck_coefficient_microvolt_per_K": {"300 K": [-719, -521, -325, -146], "600 K": [-798, -600, -402, -208], "900 K": [-832, -633, -435, -237]}, "seebeck_coefficient_with_scattering_by_density_of_states_microvolt_per_K": {"300 K": [-662, -464, -268, -96], "600 K": [-757, -559, -361, -173], "900 K": [-805, -606, -409, -214]}, "seebeck_coefficient_by_axis_microvolt_per_K": {"a": {"300 K": [-714, -515, -319, -138], "600 K": [-793, -595, -397, -203], "900 K": [-830, -632, -434, -237]}, "c": {"300 K": [-726, -528, -332, -153], "600 K": [-804, -605, -407, -212], "900 K": [-833, -634, -436, -237]}}, "conductivity_over_relaxation_time_1e18_per_ohm_m_s": {"300 K": [0.013, 0.13, 1.3, 12], "600 K": [0.0097, 0.097, 0.97, 9.0], "900 K": [0.0077, 0.077, 0.76, 7.2]}, "conductivity_over_relaxation_time_by_axis_1e18_per_ohm_m_s": {"a": {"300 K": [0.011, 0.11, 1.0, 8.9], "600 K": [0.0073, 0.073, 0.72, 6.6], "900 K": [0.0057, 0.057, 0.57, 5.3]}, "c": {"300 K": [0.019, 0.19, 1.9, 17], "600 K": [0.015, 0.15, 1.4, 14], "900 K": [0.012, 0.12, 1.2, 11]}}, "fermi_level_above_the_conduction_band_bottom_eV": {"300 K": [-0.16, -0.1, -0.03, 0.04], "600 K": [-0.37, -0.25, -0.13, 0.0], "900 K": [-0.61, -0.43, -0.25, -0.06]}, "conductivity_mass_in_electron_masses": {"300 K": [2.1, 2.1, 2.1, 2.4], "600 K": [2.9, 2.9, 2.9, 3.1], "900 K": [3.7, 3.7, 3.7, 3.9]}, "seebeck_mass_in_electron_masses": {"300 K": [5.8, 5.8, 5.8, 5.8], "600 K": [5.3, 5.3, 5.3, 5.1], "900 K": [4.6, 4.6, 4.6, 4.4]}, "highest_power_factor_over_relaxation_time_1e10_W_per_m_K2_s": {"300 K": 25, "600 K": 39, "900 K": 41}, "doping_at_that_power_factor_per_cm3": {"300 K": 8e+20, "600 K": 1e+21, "900 K": 1e+21}, "seebeck_coefficient_at_that_power_factor_microvolt_per_K": {"300 K": -159, "600 K": -208, "900 K": -237}, "gap_of_these_bands_eV": 3.95}, "ground_state": {"method": "r²SCAN", "program": "dft", "energy_above_hull_meV_per_atom": 1, "magnetic_order": "none"}, "notes_on_the_results": {"notes": ["The bands have a gap of 3.95 eV, against a gap of 4.00 eV without spin–orbit coupling.", "Within 0.3 eV of their bottom, the conduction bands have minima at a point near k = (0.21, 0.36, 1.14) (2 valleys, with one spin), at a point near k = (0.12, 0.02, 0.31) (one valley, with one spin, 0.01 eV higher), at a point near k = (0.25, 0.26, 1.49) (6 valleys, with one spin, 0.04 eV higher), at Γ (one valley, with one spin, 0.05 eV higher) and further off at other points. Here k is in the reciprocal axes of the conventional cell. Valleys with a barrier of under 15 meV between them count as one. Where the coupling parts the spins, a valley that is named for a point may lie beside it. Where two bands cross, the interpolation can make the crossing look like a valley.", "The sums count the calculated bands' states within 1.2 eV of the band edges, with BoltzTraP2's limit on the Fermi function's argument (fd._FD_XMAX) set to 60. For the second set, our script finds the mean squared velocity at each energy in bins of 0.005 meV, on up to eight randomly shifted k-meshes.", "BoltzTraP2 interpolated the bands from 1,298 k-points that symmetry leaves distinct, and misses further points near the edges by about 1 meV. The crystal's lattice planes lie up to 9.2 Å apart, so each k-point near a band edge was put on a line of 16 across the zone, at right angles to those planes. As a check, the sums were repeated with lines of half as many, and with a Fourier series that is smoother from one line to the next, each time with other random shifts. That changes the given tables of Seebeck coefficients and conductivities by 1% or less, with a coefficient's size taken as at least 86 μV/K and at most 500.", "The highest power factor is sought among the dopings of 10¹⁷ to 10²¹ per cm³ that give the coefficient the carriers' own sign, and leave the Fermi level within 0.5 eV of the gap. At 600 and 900 K it is still rising at one of those limits."]}, "run_times": {"this_property": ["r²SCAN+SOC single point with band energies, 7 runs (20 atoms, 49 k-points): from 19 s (bands at 42 k-points) to 3.7 min (bands at 212 k-points) on 16 vCPUs, summing to 14 min.", "BoltzTraP2, band interpolation and Boltzmann transport, 3 runs (20 atoms, 42 bands): from 51 s (650 irreducible k-points) to 67 s (1,298 irreducible k-points) on 4 vCPUs (AMD EPYC), summing to 2.9 min.", "BoltzTraP2, band interpolation and search for valleys (20 atoms, 42 bands, 245 irreducible k-points): 5 s on 4 vCPUs (AMD EPYC).", "Together these used 3.8 vCPU-hours."]}}